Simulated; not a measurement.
{"material": "amorphous Pr₀.₉Sr₀.₁O₁.₄₅ on GaN", "family": "amorphous insulators on GaN and silicon carbide", "design": {"channel": "GaN", "host": "Pr", "guest": "Sr", "share": 0.1, "nitrogen": 0}, "what": "one periodic stack of partly crystallised Pr₀.₉Sr₀.₁O₁.₄₅ and GaN(0001), with two interfaces", "formula": "Ga120Pr36Sr4H18N120O67", "method": "Quenched from the melt with the learned potential PET-MAD, and partly relaxed in r²SCAN (our DFT code) with the channel's inner planes held. The barriers use this stack's line-up, HSE06 edges for the channel, and dielectric-dependent PBE0 edges for the vibrating glass. The channel is two mirrored halves, whose backs are capped with hydrogen and face each other across a gap.", "check_against_measurements": {"summary": "Barriers for holes were compared with 18 photoemission values from three groups, mostly of simple oxides on GaN. A change of insulator within one group's values was 0.63 eV off, against 1.03 eV for predicting no change, but among the metal oxides alone it was hardly better than predicting no change. Barriers for electrons failed the same check (1.6 eV off, no better than no change), and oxynitrides, the interface's own dipole and the other properties are unchecked.", "properties": {"barrier for holes": {"bar": "missed, with an error in a change of 0.63 eV, where 0.5 was allowed and predicting no change gives 1.03", "least_change_taken_as_resolved": "0.65 eV"}}, "failed": {"barrier for electrons": "an error in a change of 1.63 eV, against a bar of 0.50 and 1.60 for predicting no change"}}, "known_limit": "Against 12 measured cases on GaN and SiC, ten of this method's conduction edges were within about 0.8 eV, as often high as low. MgO's was about 3 eV too low, and that of an oxide of Al and Ti 1.5 eV too high. So a change in the barrier for electrons between insulators was no better than predicting none. Where our DFT code holds a lanthanide's 4f shell in the core, it uses pslibrary's PAW files with an added f projector. That projector was set by agreement with VASP, so a repeat in VASP isn't wholly independent.", "caveats": ["The learned potential treated Pr as La. DFT has Pr with its 4f shell in the core, so the edges leave out any 4f levels.", "By our own rule, a cell is partly crystallised if its cations' strongest Bragg peak is over half a perfect crystal's. Glassy ones have 0.15 to 0.4 of it, and some lie between.", "The hybrid's gaps of these glasses can miss those of real films by about 2 eV either way. Silica's is 9.9 eV against a measured 8.9 (Afanas'ev and Stesmans, 2000), and MgO's barriers on GaN are 2.3 eV for holes and 0.1 for electrons, against a measured 1.2 and 2.8 (Supardan and colleagues, 2019)."], "caution": "Some of these results are doubtful; see the notes after them.", "quench_ps": 13.8, "partly_crystallised": true, "strongest_bragg_peak_of_the_cations": 0.575, "barriers_ev": {"electrons": 1.302, "holes": 0.447}, "r2scan_gap_at_one_k_point_ev": 1.898, "largest_force_left_ev_angstrom": 0.183, "structure_from_learned_potential": {"lattice_angstrom": [[9.567, 5.524, 0.0], [-9.567, 5.524, 0.0], [0.0, 0.0, 49.743]], "sites_fractional": [["Ga", 0.0036, 0.5068, 0.5671], ["Ga", 0.1757, 0.8398, 0.5637], ["Ga", 0.0095, 0.0003, 0.5668], ["Ga", 0.1702, 0.335, 0.5666], ["Ga", 0.3374, 0.6715, 0.5641], ["Ga", 0.3552, 0.1715, 0.5617], ["Ga", 0.5026, 0.5064, 0.5645], ["Ga", 0.676, 0.8474, 0.5659], ["Ga", 0.5037, 0.0037, 0.5533], ["Ga", 0.6444, 0.3201, 0.5636], ["Ga", 0.8311, 0.6648, 0.5669], ["Ga", 0.8363, 0.1773, 0.5628], ["N", 0.1692, 0.6703, 0.5516], ["N", 0.3361, 0.0014, 0.5479], ["N", 0.178, 0.1682, 0.5537], ["N", 0.3338, 0.5028, 0.552], ["N", 0.5062, 0.8368, 0.5505], ["N", 0.5016, 0.346, 0.5481], ["N", 0.6705, 0.6762, 0.5526], ["N", 0.8451, 0.0104, 0.5524], ["N", 0.6691, 0.1715, 0.5489], ["N", 0.8254, 0.4921, 0.5543], ["N", 0.0017, 0.8311, 0.5526], ["N", 0.0075, 0.3416, 0.5521], ["Ga", 0.1665, 0.6665, 0.5122], ["Ga", 0.3306, 0.9996, 0.5093], ["Ga", 0.1674, 0.1671, 0.5129], ["Ga", 0.3332, 0.4993, 0.5125], ["Ga", 0.5008, 0.8303, 0.5106], ["Ga", 0.5006, 0.3356, 0.5102], ["Ga", 0.6675, 0.6676, 0.5128], ["Ga", 0.8352, 0.0009, 0.5126], ["Ga", 0.6699, 0.1702, 0.5097], ["Ga", 0.8328, 0.4995, 0.5133], ["Ga", 0.9994, 0.8328, 0.5127], ["Ga", 0.0025, 0.3359, 0.5125], ["N", 0.0, 0.5, 0.499], ["N", 0.1667, 0.8333, 0.499], ["N", 0.0, 0.0, 0.499], ["N", 0.1667, 0.3333, 0.499], ["N", 0.3333, 0.6667, 0.499], ["N", 0.3333, 0.1667, 0.499], ["N", 0.5, 0.5, 0.499], ["N", 0.6667, 0.8333, 0.499], ["N", 0.5, 0.0, 0.499], ["N", 0.6667, 0.3333, 0.499], ["N", 0.8333, 0.6667, 0.499], ["N", 0.8333, 0.1667, 0.499], ["Ga", 0.0, 0.5, 0.4596], ["Ga", 0.1667, 0.8333, 0.4596], ["Ga", 0.0, 0.0, 0.4596], ["Ga", 0.1667, 0.3333, 0.4596], ["Ga", 0.3333, 0.6667, 0.4596], ["Ga", 0.3333, 0.1667, 0.4596], ["Ga", 0.5, 0.5, 0.4596], ["Ga", 0.6667, 0.8333, 0.4596], ["Ga", 0.5, 0.0, 0.4596], ["Ga", 0.6667, 0.3333, 0.4596], ["Ga", 0.8333, 0.6667, 0.4596], ["Ga", 0.8333, 0.1667, 0.4596], ["N", 0.1667, 0.6667, 0.4468], ["N", 0.3333, 1.0, 0.4468], ["N", 0.1667, 0.1667, 0.4468], ["N", 0.3333, 0.5, 0.4468], ["N", 0.5, 0.8333, 0.4468], ["N", 0.5, 0.3333, 0.4468], ["N", 0.6667, 0.6667, 0.4468], ["N", 0.8333, 1.0, 0.4468], ["N", 0.6667, 0.1667, 0.4468], ["N", 0.8333, 0.5, 0.4468], ["N", 0.0, 0.8333, 0.4468], ["N", 1.0, 0.3333, 0.4468], ["Ga", 0.1667, 0.6667, 0.4074], ["Ga", 0.3333, 1.0, 0.4074], ["Ga", 0.1667, 0.1667, 0.4074], ["Ga", 0.3333, 0.5, 0.4074], ["Ga", 0.5, 0.8333, 0.4074], ["Ga", 0.5, 0.3333, 0.4074], ["Ga", 0.6667, 0.6667, 0.4074], ["Ga", 0.8333, 1.0, 0.4074], ["Ga", 0.6667, 0.1667, 0.4074], ["Ga", 0.8333, 0.5, 0.4074], ["Ga", 0.0, 0.8333, 0.4074], ["Ga", 1.0, 0.3333, 0.4074], ["N", 0.0, 0.5, 0.3945], ["N", 0.1667, 0.8333, 0.3945], ["N", 0.0, 0.0, 0.3945], ["N", 0.1667, 0.3333, 0.3945], ["N", 0.3333, 0.6667, 0.3945], ["N", 0.3333, 0.1667, 0.3945], ["N", 0.5, 0.5, 0.3945], ["N", 0.6667, 0.8333, 0.3945], ["N", 0.5, 0.0, 0.3945], ["N", 0.6667, 0.3333, 0.3945], ["N", 0.8333, 0.6667, 0.3945], ["N", 0.8333, 0.1667, 0.3945], ["Ga", 0.0, 0.5, 0.3552], ["Ga", 0.1667, 0.8333, 0.3552], ["Ga", 0.0, 0.0, 0.3552], ["Ga", 0.1667, 0.3333, 0.3552], ["Ga", 0.3333, 0.6667, 0.3552], ["Ga", 0.3333, 0.1667, 0.3552], ["Ga", 0.5, 0.5, 0.3552], ["Ga", 0.6667, 0.8333, 0.3552], ["Ga", 0.5, 0.0, 0.3552], ["Ga", 0.6667, 0.3333, 0.3552], ["Ga", 0.8333, 0.6667, 0.3552], ["Ga", 0.8333, 0.1667, 0.3552], ["N", 0.1667, 0.6667, 0.3423], ["N", 0.3333, 1.0, 0.3423], ["N", 0.1667, 0.1667, 0.3423], ["N", 0.3333, 0.5, 0.3423], ["N", 0.5, 0.8333, 0.3423], ["N", 0.5, 0.3333, 0.3423], ["N", 0.6667, 0.6667, 0.3423], ["N", 0.8333, 1.0, 0.3423], ["N", 0.6667, 0.1667, 0.3423], ["N", 0.8333, 0.5, 0.3423], ["N", 0.0, 0.8333, 0.3423], ["N", 1.0, 0.3333, 0.3423], ["H", 0.3333, 1.0, 0.3218], ["H", 0.1667, 0.1667, 0.3218], ["H", 0.3333, 0.5, 0.3218], ["H", 0.5, 0.8333, 0.3218], ["H", 0.6667, 0.6667, 0.3218], ["H", 0.6667, 0.1667, 0.3218], ["H", 0.8333, 0.5, 0.3218], ["H", 0.0, 0.8333, 0.3218], ["H", 1.0, 0.3333, 0.3218], ["Ga", 0.9972, 0.506, 0.999], ["Ga", 0.1674, 0.8277, 0.0095], ["Ga", 0.0101, 0.9942, 0.9991], ["Ga", 0.1623, 0.3236, 0.9963], ["Ga", 0.3292, 0.6566, 0.9999], ["Ga", 0.3336, 0.1603, 0.9972], ["Ga", 0.5029, 0.4977, 0.9976], ["Ga", 0.676, 0.8369, 0.9978], ["Ga", 0.4933, 0.9842, 0.9979], ["Ga", 0.6623, 0.3219, 0.0001], ["Ga", 0.8304, 0.6617, 0.0092], ["Ga", 0.8336, 0.1654, 0.0066], ["N", 0.1662, 0.6606, 0.0147], ["N", 0.3345, 0.9959, 0.0134], ["N", 0.1695, 0.1635, 0.0122], ["N", 0.3307, 0.4891, 0.0115], ["N", 0.5018, 0.8239, 0.0121], ["N", 0.4992, 0.3288, 0.0119], ["N", 0.6662, 0.6676, 0.0132], ["N", 0.8431, 0.0014, 0.0125], ["N", 0.66, 0.1535, 0.0131], ["N", 0.8278, 0.4929, 0.0142], ["N", 0.9992, 0.8268, 0.0154], ["N", 0.0, 0.3373, 0.0114], ["Ga", 0.1673, 0.6638, 0.0537], ["Ga", 0.3367, 0.0033, 0.0529], ["Ga", 0.1682, 0.1675, 0.0513], ["Ga", 0.333, 0.4976, 0.0511], ["Ga", 0.5001, 0.8322, 0.0514], ["Ga", 0.4993, 0.3332, 0.0513], ["Ga", 0.663, 0.6664, 0.0529], ["Ga", 0.8342, 0.9982, 0.0525], ["Ga", 0.6642, 0.1648, 0.0528], ["Ga", 0.8327, 0.4967, 0.0535], ["Ga", 0.0, 0.8348, 0.0548], ["Ga", 0.0029, 0.3355, 0.0521], ["N", 0.0, 0.5, 0.0651], ["N", 0.1667, 0.8333, 0.0651], ["N", 0.0, 0.0, 0.0651], ["N", 0.1667, 0.3333, 0.0651], ["N", 0.3333, 0.6667, 0.0651], ["N", 0.3333, 0.1667, 0.0651], ["N", 0.5, 0.5, 0.0651], ["N", 0.6667, 0.8333, 0.0651], ["N", 0.5, 0.0, 0.0651], ["N", 0.6667, 0.3333, 0.0651], ["N", 0.8333, 0.6667, 0.0651], ["N", 0.8333, 0.1667, 0.0651], ["Ga", 0.0, 0.5, 0.1044], ["Ga", 0.1667, 0.8333, 0.1044], ["Ga", 0.0, 0.0, 0.1044], ["Ga", 0.1667, 0.3333, 0.1044], ["Ga", 0.3333, 0.6667, 0.1044], ["Ga", 0.3333, 0.1667, 0.1044], ["Ga", 0.5, 0.5, 0.1044], ["Ga", 0.6667, 0.8333, 0.1044], ["Ga", 0.5, 0.0, 0.1044], ["Ga", 0.6667, 0.3333, 0.1044], ["Ga", 0.8333, 0.6667, 0.1044], ["Ga", 0.8333, 0.1667, 0.1044], ["N", 0.1667, 0.6667, 0.1173], ["N", 0.3333, 1.0, 0.1173], ["N", 0.1667, 0.1667, 0.1173], ["N", 0.3333, 0.5, 0.1173], ["N", 0.5, 0.8333, 0.1173], ["N", 0.5, 0.3333, 0.1173], ["N", 0.6667, 0.6667, 0.1173], ["N", 0.8333, 1.0, 0.1173], ["N", 0.6667, 0.1667, 0.1173], ["N", 0.8333, 0.5, 0.1173], ["N", 0.0, 0.8333, 0.1173], ["N", 1.0, 0.3333, 0.1173], ["Ga", 0.1667, 0.6667, 0.1566], ["Ga", 0.3333, 1.0, 0.1566], ["Ga", 0.1667, 0.1667, 0.1566], ["Ga", 0.3333, 0.5, 0.1566], ["Ga", 0.5, 0.8333, 0.1566], ["Ga", 0.5, 0.3333, 0.1566], ["Ga", 0.6667, 0.6667, 0.1566], ["Ga", 0.8333, 1.0, 0.1566], ["Ga", 0.6667, 0.1667, 0.1566], ["Ga", 0.8333, 0.5, 0.1566], ["Ga", 0.0, 0.8333, 0.1566], ["Ga", 1.0, 0.3333, 0.1566], ["N", 0.0, 0.5, 0.1695], ["N", 0.1667, 0.8333, 0.1695], ["N", 0.0, 0.0, 0.1695], ["N", 0.1667, 0.3333, 0.1695], ["N", 0.3333, 0.6667, 0.1695], ["N", 0.3333, 0.1667, 0.1695], ["N", 0.5, 0.5, 0.1695], ["N", 0.6667, 0.8333, 0.1695], ["N", 0.5, 0.0, 0.1695], ["N", 0.6667, 0.3333, 0.1695], ["N", 0.8333, 0.6667, 0.1695], ["N", 0.8333, 0.1667, 0.1695], ["Ga", 0.0, 0.5, 0.2088], ["Ga", 0.1667, 0.8333, 0.2088], ["Ga", 0.0, 0.0, 0.2088], ["Ga", 0.1667, 0.3333, 0.2088], ["Ga", 0.3333, 0.6667, 0.2088], ["Ga", 0.3333, 0.1667, 0.2088], ["Ga", 0.5, 0.5, 0.2088], ["Ga", 0.6667, 0.8333, 0.2088], ["Ga", 0.5, 0.0, 0.2088], ["Ga", 0.6667, 0.3333, 0.2088], ["Ga", 0.8333, 0.6667, 0.2088], ["Ga", 0.8333, 0.1667, 0.2088], ["N", 0.1667, 0.6667, 0.2217], ["N", 0.3333, 1.0, 0.2217], ["N", 0.1667, 0.1667, 0.2217], ["N", 0.3333, 0.5, 0.2217], ["N", 0.5, 0.8333, 0.2217], ["N", 0.5, 0.3333, 0.2217], ["N", 0.6667, 0.6667, 0.2217], ["N", 0.8333, 1.0, 0.2217], ["N", 0.6667, 0.1667, 0.2217], ["N", 0.8333, 0.5, 0.2217], ["N", 0.0, 0.8333, 0.2217], ["N", 1.0, 0.3333, 0.2217], ["H", 0.3333, 1.0, 0.2422], ["H", 0.1667, 0.1667, 0.2422], ["H", 0.3333, 0.5, 0.2422], ["H", 0.5, 0.8333, 0.2422], ["H", 0.6667, 0.6667, 0.2422], ["H", 0.6667, 0.1667, 0.2422], ["H", 0.8333, 0.5, 0.2422], ["H", 0.0, 0.8333, 0.2422], ["H", 1.0, 0.3333, 0.2422], ["Sr", 0.3683, 0.3269, 0.9344], ["Pr", 0.7722, 0.5163, 0.9413], ["O", 0.0439, 0.4168, 0.8597], ["Pr", 0.3592, 0.2627, 0.8116], ["O", 0.7275, 0.3159, 0.7059], ["O", 0.339, 0.1343, 0.9616], ["O", 0.9085, 0.491, 0.9109], ["Pr", 0.8097, 0.5729, 0.6986], ["O", 0.9957, 0.5994, 0.8018], ["O", 0.7249, 0.9069, 0.7208], ["Pr", 0.0414, 0.8084, 0.6274], ["O", 0.1508, 0.2666, 0.8217], ["O", 0.0508, 0.6137, 0.7037], ["O", 0.2935, 0.6335, 0.9641], ["O", 0.6446, 0.1592, 0.8649], ["O", 0.987, 0.3496, 0.6523], ["O", 0.5052, 0.4886, 0.6012], ["Pr", 0.8702, 0.19, 0.8773], ["O", 0.3752, 0.0579, 0.7277], ["Pr", 0.3233, 0.4806, 0.7595], ["Pr", 0.0691, 0.4081, 0.6978], ["Pr", 0.7476, 0.7601, 0.7522], ["O", 0.8276, 0.6672, 0.604], ["O", 0.3425, 0.2633, 0.7622], ["O", 0.2028, 0.8497, 0.8539], ["Pr", 0.6572, 0.1216, 0.8158], ["O", 0.4647, 0.9085, 0.803], ["Pr", 0.9204, 0.9437, 0.6906], ["Pr", 0.1761, 0.02, 0.7537], ["O", 0.0664, 0.1667, 0.8953], ["Pr", 0.4401, 0.9287, 0.6197], ["Pr", 0.2083, 0.8954, 0.9395], ["O", 0.0208, 0.5362, 0.6039], ["O", 0.771, 0.962, 0.6597], ["O", 0.3627, 0.0291, 0.9067], ["Pr", 0.5932, 0.1279, 0.9309], ["Pr", 0.6771, 0.0799, 0.6864], ["O", 0.1166, 0.9482, 0.668], ["O", 0.3239, 0.5041, 0.9124], ["O", 0.7716, 0.5193, 0.7593], ["O", 0.4577, 0.8717, 0.7019], ["O", 0.4677, 0.9513, 0.9621], ["Pr", 0.5687, 0.283, 0.7408], ["Sr", 0.8053, 0.3635, 0.6267], ["O", 0.537, 0.5222, 0.9615], ["O", 0.5083, 0.7154, 0.7599], ["Pr", 0.5033, 0.6786, 0.6963], ["O", 0.0173, 0.9952, 0.6044], ["O", 0.2109, 0.8169, 0.76], ["Sr", 0.192, 0.0479, 0.8774], ["Pr", 0.6084, 0.345, 0.8697], ["O", 0.9569, 0.018, 0.7639], ["Pr", 0.9494, 0.0283, 0.811], ["O", 0.0375, 0.8481, 0.9074], ["O", 0.7649, 0.7783, 0.8008], ["O", 0.2306, 0.8965, 0.599], ["Pr", 0.949, 0.0596, 0.936], ["Pr", 0.2695, 0.4361, 0.8691], ["Sr", 0.3466, 0.2785, 0.6204], ["O", 0.697, 0.3159, 0.9648], ["Pr", 0.748, 0.5508, 0.8082], ["O", 0.1671, 0.3256, 0.6043], ["Pr", 0.0104, 0.6593, 0.879], ["O", 0.6815, 0.8823, 0.6025], ["O", 0.2657, 0.5867, 0.7952], ["O", 0.1214, 0.2874, 0.9603], ["O", 0.8085, 0.1992, 0.5984], ["Pr", 0.2334, 0.8513, 0.6916], ["Pr", 0.4563, 0.9006, 0.7504], ["O", 0.7911, 0.0304, 0.8407], ["O", 0.3973, 0.6683, 0.8535], ["O", 0.5944, 0.3553, 0.9156], ["O", 0.429, 0.5807, 0.654], ["Pr", 0.2055, 0.5358, 0.6291], ["O", 0.8297, 0.1735, 0.9235], ["O", 0.5978, 0.3005, 0.8168], ["O", 0.8785, 0.1972, 0.7956], ["O", 0.947, 0.7955, 0.7242], ["O", 0.3639, 0.7026, 0.6005], ["O", 0.2966, 0.5197, 0.7148], ["O", 0.0443, 0.4004, 0.7496], ["Pr", 0.6435, 0.6872, 0.6275], ["O", 0.2567, 0.7822, 0.6491], ["O", 0.217, 0.7129, 0.9089], ["O", 0.994, 0.563, 0.9648], ["Pr", 0.4022, 0.8618, 0.8787], ["O", 0.1827, 0.0088, 0.8006], ["Pr", 0.2169, 0.8097, 0.8091], ["Pr", 0.0081, 0.5951, 0.7533], ["Pr", 0.8644, 0.1551, 0.7489], ["O", 0.9497, 0.1701, 0.7043], ["O", 0.7112, 0.863, 0.962], ["Pr", 0.0567, 0.4142, 0.8123], ["O", 0.033, 0.9527, 0.9649], ["O", 0.8134, 0.7043, 0.663], ["O", 0.6203, 0.5735, 0.7173], ["O", 0.4897, 0.2012, 0.5914], ["O", 0.3762, 0.2937, 0.8613], ["O", 0.6349, 0.1274, 0.7598], ["O", 0.5901, 0.1051, 0.6483], ["Pr", 0.1092, 0.4899, 0.9334], ["Pr", 0.9045, 0.1038, 0.6239], ["O", 0.5632, 0.9079, 0.9099], ["Pr", 0.5114, 0.7134, 0.8124], ["Pr", 0.4971, 0.7286, 0.9389], ["O", 0.4931, 0.5006, 0.8021], ["O", 0.7909, 0.5582, 0.8541]]}, "structure_after_r2scan": {"lattice_angstrom": [[9.567, 5.524, 0.0], [-9.567, 5.524, 0.0], [0.0, 0.0, 49.743]], "sites_fractional": [["Ga", 0.0008, 0.5081, 0.5662], ["Ga", 0.1703, 0.8414, 0.5637], ["Ga", 0.0036, 0.0038, 0.5685], ["Ga", 0.1721, 0.3423, 0.5666], ["Ga", 0.3375, 0.6779, 0.5644], ["Ga", 0.3513, 0.1683, 0.5638], ["Ga", 0.5021, 0.5047, 0.5649], ["Ga", 0.6717, 0.8453, 0.565], ["Ga", 0.5039, 0.012, 0.5563], ["Ga", 0.6463, 0.3193, 0.5631], ["Ga", 0.8296, 0.6678, 0.5661], ["Ga", 0.8386, 0.1801, 0.563], ["N", 0.1675, 0.6731, 0.5515], ["N", 0.3331, 0.001, 0.5481], ["N", 0.1757, 0.1706, 0.5549], ["N", 0.337, 0.5094, 0.5521], ["N", 0.5053, 0.8428, 0.5506], ["N", 0.4983, 0.3417, 0.5491], ["N", 0.6673, 0.6751, 0.552], ["N", 0.8415, 0.0106, 0.5524], ["N", 0.6722, 0.1732, 0.5484], ["N", 0.824, 0.4947, 0.5536], ["N", 0.999, 0.8361, 0.5526], ["N", 0.008, 0.3445, 0.5517], ["Ga", 0.1665, 0.6672, 0.5124], ["Ga", 0.3313, 0.9997, 0.5099], ["Ga", 0.1675, 0.1669, 0.5137], ["Ga", 0.3338, 0.5006, 0.5128], ["Ga", 0.5008, 0.8324, 0.5113], ["Ga", 0.4998, 0.3348, 0.511], ["Ga", 0.6669, 0.6675, 0.5127], ["Ga", 0.8352, 0.0012, 0.5128], ["Ga", 0.6692, 0.1691, 0.5099], ["Ga", 0.8321, 0.4994, 0.5132], ["Ga", 0.9992, 0.834, 0.513], ["Ga", 0.0024, 0.336, 0.5126], ["N", 0.0, 0.5, 0.499], ["N", 0.1667, 0.8333, 0.499], ["N", 0.0, 0.0, 0.499], ["N", 0.1667, 0.3333, 0.499], ["N", 0.3333, 0.6667, 0.499], ["N", 0.3333, 0.1667, 0.499], ["N", 0.5, 0.5, 0.499], ["N", 0.6667, 0.8333, 0.499], ["N", 0.5, 0.0, 0.499], ["N", 0.6667, 0.3333, 0.499], ["N", 0.8333, 0.6667, 0.499], ["N", 0.8333, 0.1667, 0.499], ["Ga", 0.0, 0.5, 0.4596], ["Ga", 0.1667, 0.8333, 0.4596], ["Ga", 0.0, 0.0, 0.4596], ["Ga", 0.1667, 0.3333, 0.4596], ["Ga", 0.3333, 0.6667, 0.4596], ["Ga", 0.3333, 0.1667, 0.4596], ["Ga", 0.5, 0.5, 0.4596], ["Ga", 0.6667, 0.8333, 0.4596], ["Ga", 0.5, 0.0, 0.4596], ["Ga", 0.6667, 0.3333, 0.4596], ["Ga", 0.8333, 0.6667, 0.4596], ["Ga", 0.8333, 0.1667, 0.4596], ["N", 0.1667, 0.6667, 0.4468], ["N", 0.3333, 1.0, 0.4468], ["N", 0.1667, 0.1667, 0.4468], ["N", 0.3333, 0.5, 0.4468], ["N", 0.5, 0.8333, 0.4468], ["N", 0.5, 0.3333, 0.4468], ["N", 0.6667, 0.6667, 0.4468], ["N", 0.8333, 1.0, 0.4468], ["N", 0.6667, 0.1667, 0.4468], ["N", 0.8333, 0.5, 0.4468], ["N", 0.0, 0.8333, 0.4468], ["N", 1.0, 0.3333, 0.4468], ["Ga", 0.1667, 0.6667, 0.4074], ["Ga", 0.3333, 1.0, 0.4074], ["Ga", 0.1667, 0.1667, 0.4074], ["Ga", 0.3333, 0.5, 0.4074], ["Ga", 0.5, 0.8333, 0.4074], ["Ga", 0.5, 0.3333, 0.4074], ["Ga", 0.6667, 0.6667, 0.4074], ["Ga", 0.8333, 1.0, 0.4074], ["Ga", 0.6667, 0.1667, 0.4074], ["Ga", 0.8333, 0.5, 0.4074], ["Ga", 0.0, 0.8333, 0.4074], ["Ga", 1.0, 0.3333, 0.4074], ["N", 0.0, 0.5, 0.3945], ["N", 0.1667, 0.8333, 0.3945], ["N", 0.0, 0.0, 0.3945], ["N", 0.1667, 0.3333, 0.3945], ["N", 0.3333, 0.6667, 0.3945], ["N", 0.3333, 0.1667, 0.3945], ["N", 0.5, 0.5, 0.3945], ["N", 0.6667, 0.8333, 0.3945], ["N", 0.5, 0.0, 0.3945], ["N", 0.6667, 0.3333, 0.3945], ["N", 0.8333, 0.6667, 0.3945], ["N", 0.8333, 0.1667, 0.3945], ["Ga", 0.0, 0.5, 0.3552], ["Ga", 0.1667, 0.8333, 0.3552], ["Ga", 0.0, 0.0, 0.3552], ["Ga", 0.1667, 0.3333, 0.3552], ["Ga", 0.3333, 0.6667, 0.3552], ["Ga", 0.3333, 0.1667, 0.3552], ["Ga", 0.5, 0.5, 0.3552], ["Ga", 0.6667, 0.8333, 0.3552], ["Ga", 0.5, 0.0, 0.3552], ["Ga", 0.6667, 0.3333, 0.3552], ["Ga", 0.8333, 0.6667, 0.3552], ["Ga", 0.8333, 0.1667, 0.3552], ["N", 0.1667, 0.6667, 0.3423], ["N", 0.3333, 1.0, 0.3423], ["N", 0.1667, 0.1667, 0.3423], ["N", 0.3333, 0.5, 0.3423], ["N", 0.5, 0.8333, 0.3423], ["N", 0.5, 0.3333, 0.3423], ["N", 0.6667, 0.6667, 0.3423], ["N", 0.8333, 1.0, 0.3423], ["N", 0.6667, 0.1667, 0.3423], ["N", 0.8333, 0.5, 0.3423], ["N", 0.0, 0.8333, 0.3423], ["N", 1.0, 0.3333, 0.3423], ["H", 0.3333, 1.0, 0.3218], ["H", 0.1667, 0.1667, 0.3218], ["H", 0.3333, 0.5, 0.3218], ["H", 0.5, 0.8333, 0.3218], ["H", 0.6667, 0.6667, 0.3218], ["H", 0.6667, 0.1667, 0.3218], ["H", 0.8333, 0.5, 0.3218], ["H", 0.0, 0.8333, 0.3218], ["H", 1.0, 0.3333, 0.3218], ["Ga", 0.9953, 0.5075, 0.9984], ["Ga", 0.1662, 0.8278, 0.0079], ["Ga", 0.0078, 0.9932, 0.998], ["Ga", 0.158, 0.3228, 0.9961], ["Ga", 0.3259, 0.655, 0.9997], ["Ga", 0.3317, 0.1589, 0.9964], ["Ga", 0.5023, 0.4974, 0.9968], ["Ga", 0.6731, 0.836, 0.9972], ["Ga", 0.49, 0.9818, 0.9972], ["Ga", 0.66, 0.3197, 0.9995], ["Ga", 0.8309, 0.6617, 0.0073], ["Ga", 0.832, 0.1653, 0.0054], ["N", 0.1643, 0.6609, 0.0145], ["N", 0.3332, 0.9957, 0.0132], ["N", 0.167, 0.1627, 0.0117], ["N", 0.3293, 0.4879, 0.0113], ["N", 0.499, 0.8222, 0.012], ["N", 0.4976, 0.328, 0.0116], ["N", 0.6664, 0.6674, 0.0126], ["N", 0.8411, 0.0008, 0.012], ["N", 0.6581, 0.1516, 0.0128], ["N", 0.8249, 0.4915, 0.0139], ["N", 0.9985, 0.8271, 0.015], ["N", 0.9977, 0.338, 0.0115], ["Ga", 0.1671, 0.6644, 0.0533], ["Ga", 0.3362, 0.0028, 0.0524], ["Ga", 0.1678, 0.1672, 0.0508], ["Ga", 0.3328, 0.4972, 0.0507], ["Ga", 0.4998, 0.832, 0.0511], ["Ga", 0.4989, 0.3329, 0.0508], ["Ga", 0.6635, 0.6665, 0.0522], ["Ga", 0.8342, 0.9985, 0.0519], ["Ga", 0.6639, 0.1644, 0.0523], ["Ga", 0.8323, 0.497, 0.0529], ["Ga", 0.9998, 0.8344, 0.0541], ["Ga", 0.0022, 0.3356, 0.0517], ["N", 0.0, 0.5, 0.0651], ["N", 0.1667, 0.8333, 0.0651], ["N", 0.0, 0.0, 0.0651], ["N", 0.1667, 0.3333, 0.0651], ["N", 0.3333, 0.6667, 0.0651], ["N", 0.3333, 0.1667, 0.0651], ["N", 0.5, 0.5, 0.0651], ["N", 0.6667, 0.8333, 0.0651], ["N", 0.5, 0.0, 0.0651], ["N", 0.6667, 0.3333, 0.0651], ["N", 0.8333, 0.6667, 0.0651], ["N", 0.8333, 0.1667, 0.0651], ["Ga", 0.0, 0.5, 0.1044], ["Ga", 0.1667, 0.8333, 0.1044], ["Ga", 0.0, 0.0, 0.1044], ["Ga", 0.1667, 0.3333, 0.1044], ["Ga", 0.3333, 0.6667, 0.1044], ["Ga", 0.3333, 0.1667, 0.1044], ["Ga", 0.5, 0.5, 0.1044], ["Ga", 0.6667, 0.8333, 0.1044], ["Ga", 0.5, 0.0, 0.1044], ["Ga", 0.6667, 0.3333, 0.1044], ["Ga", 0.8333, 0.6667, 0.1044], ["Ga", 0.8333, 0.1667, 0.1044], ["N", 0.1667, 0.6667, 0.1173], ["N", 0.3333, 1.0, 0.1173], ["N", 0.1667, 0.1667, 0.1173], ["N", 0.3333, 0.5, 0.1173], ["N", 0.5, 0.8333, 0.1173], ["N", 0.5, 0.3333, 0.1173], ["N", 0.6667, 0.6667, 0.1173], ["N", 0.8333, 1.0, 0.1173], ["N", 0.6667, 0.1667, 0.1173], ["N", 0.8333, 0.5, 0.1173], ["N", 0.0, 0.8333, 0.1173], ["N", 1.0, 0.3333, 0.1173], ["Ga", 0.1667, 0.6667, 0.1566], ["Ga", 0.3333, 1.0, 0.1566], ["Ga", 0.1667, 0.1667, 0.1566], ["Ga", 0.3333, 0.5, 0.1566], ["Ga", 0.5, 0.8333, 0.1566], ["Ga", 0.5, 0.3333, 0.1566], ["Ga", 0.6667, 0.6667, 0.1566], ["Ga", 0.8333, 1.0, 0.1566], ["Ga", 0.6667, 0.1667, 0.1566], ["Ga", 0.8333, 0.5, 0.1566], ["Ga", 0.0, 0.8333, 0.1566], ["Ga", 1.0, 0.3333, 0.1566], ["N", 0.0, 0.5, 0.1695], ["N", 0.1667, 0.8333, 0.1695], ["N", 0.0, 0.0, 0.1695], ["N", 0.1667, 0.3333, 0.1695], ["N", 0.3333, 0.6667, 0.1695], ["N", 0.3333, 0.1667, 0.1695], ["N", 0.5, 0.5, 0.1695], ["N", 0.6667, 0.8333, 0.1695], ["N", 0.5, 0.0, 0.1695], ["N", 0.6667, 0.3333, 0.1695], ["N", 0.8333, 0.6667, 0.1695], ["N", 0.8333, 0.1667, 0.1695], ["Ga", 0.0, 0.5, 0.2088], ["Ga", 0.1667, 0.8333, 0.2088], ["Ga", 0.0, 0.0, 0.2088], ["Ga", 0.1667, 0.3333, 0.2088], ["Ga", 0.3333, 0.6667, 0.2088], ["Ga", 0.3333, 0.1667, 0.2088], ["Ga", 0.5, 0.5, 0.2088], ["Ga", 0.6667, 0.8333, 0.2088], ["Ga", 0.5, 0.0, 0.2088], ["Ga", 0.6667, 0.3333, 0.2088], ["Ga", 0.8333, 0.6667, 0.2088], ["Ga", 0.8333, 0.1667, 0.2088], ["N", 0.1667, 0.6667, 0.2217], ["N", 0.3333, 1.0, 0.2217], ["N", 0.1667, 0.1667, 0.2217], ["N", 0.3333, 0.5, 0.2217], ["N", 0.5, 0.8333, 0.2217], ["N", 0.5, 0.3333, 0.2217], ["N", 0.6667, 0.6667, 0.2217], ["N", 0.8333, 1.0, 0.2217], ["N", 0.6667, 0.1667, 0.2217], ["N", 0.8333, 0.5, 0.2217], ["N", 0.0, 0.8333, 0.2217], ["N", 1.0, 0.3333, 0.2217], ["H", 0.3333, 1.0, 0.2422], ["H", 0.1667, 0.1667, 0.2422], ["H", 0.3333, 0.5, 0.2422], ["H", 0.5, 0.8333, 0.2422], ["H", 0.6667, 0.6667, 0.2422], ["H", 0.6667, 0.1667, 0.2422], ["H", 0.8333, 0.5, 0.2422], ["H", 0.0, 0.8333, 0.2422], ["H", 1.0, 0.3333, 0.2422], ["Sr", 0.3607, 0.3254, 0.9334], ["Pr", 0.759, 0.501, 0.9399], ["O", 0.0237, 0.4091, 0.8599], ["Pr", 0.3331, 0.2517, 0.8105], ["O", 0.6757, 0.302, 0.704], ["O", 0.3323, 0.1313, 0.9608], ["O", 0.8989, 0.476, 0.9102], ["Pr", 0.7866, 0.5596, 0.6994], ["O", 0.9681, 0.589, 0.8024], ["O", 0.6854, 0.9213, 0.7253], ["Pr", 0.0243, 0.8175, 0.6284], ["O", 0.1249, 0.2554, 0.8207], ["O", 0.0236, 0.6022, 0.7059], ["O", 0.2818, 0.6258, 0.9644], ["O", 0.6217, 0.1518, 0.864], ["O", 0.9898, 0.3846, 0.6536], ["O", 0.5119, 0.4807, 0.6011], ["Pr", 0.8476, 0.1849, 0.8772], ["O", 0.3444, 0.0464, 0.7262], ["Pr", 0.2951, 0.4679, 0.7586], ["Pr", 0.0481, 0.4027, 0.6985], ["Pr", 0.7225, 0.7607, 0.7517], ["O", 0.8231, 0.6762, 0.6026], ["O", 0.3139, 0.252, 0.7607], ["O", 0.1764, 0.8316, 0.8533], ["Pr", 0.6319, 0.1099, 0.8162], ["O", 0.442, 0.8969, 0.8027], ["Pr", 0.8892, 0.9353, 0.6923], ["Pr", 0.1464, 0.0053, 0.7541], ["O", 0.047, 0.1621, 0.8954], ["Pr", 0.4117, 0.9317, 0.6207], ["Pr", 0.1832, 0.8832, 0.9372], ["O", 0.0103, 0.5418, 0.6025], ["O", 0.7094, 0.8851, 0.6625], ["O", 0.3376, 0.0205, 0.905], ["Pr", 0.5671, 0.1167, 0.9293], ["Pr", 0.6438, 0.0711, 0.6894], ["O", 0.0824, 0.9498, 0.6697], ["O", 0.3088, 0.4996, 0.9124], ["O", 0.7496, 0.5171, 0.7566], ["O", 0.4226, 0.8612, 0.7006], ["O", 0.4537, 0.9395, 0.9619], ["Pr", 0.5334, 0.2637, 0.7419], ["Sr", 0.8033, 0.374, 0.6271], ["O", 0.5369, 0.5205, 0.9608], ["O", 0.479, 0.701, 0.7593], ["Pr", 0.475, 0.6747, 0.6932], ["O", 0.9887, 0.9991, 0.6061], ["O", 0.1874, 0.8077, 0.7589], ["Sr", 0.1658, 0.0334, 0.8758], ["Pr", 0.5812, 0.3336, 0.8677], ["O", 0.9288, 0.0086, 0.7627], ["Pr", 0.9247, 0.0234, 0.8103], ["O", 0.0121, 0.8289, 0.9054], ["O", 0.7337, 0.7653, 0.8], ["O", 0.2127, 0.9076, 0.5987], ["Pr", 0.9371, 0.0669, 0.9361], ["Pr", 0.2456, 0.4232, 0.869], ["Sr", 0.3351, 0.3259, 0.6285], ["O", 0.6873, 0.3043, 0.9642], ["Pr", 0.7217, 0.5407, 0.8068], ["O", 0.1819, 0.3653, 0.6033], ["Pr", 0.9837, 0.6428, 0.8772], ["O", 0.6686, 0.8681, 0.602], ["O", 0.2335, 0.5776, 0.7935], ["O", 0.1027, 0.2819, 0.9606], ["O", 0.8125, 0.2089, 0.5981], ["Pr", 0.1925, 0.8435, 0.6943], ["Pr", 0.4367, 0.8886, 0.7496], ["O", 0.7718, 0.0273, 0.8409], ["O", 0.3676, 0.6514, 0.8522], ["O", 0.5766, 0.3428, 0.9142], ["O", 0.409, 0.5526, 0.6516], ["Pr", 0.1862, 0.5484, 0.6287], ["O", 0.8028, 0.1603, 0.923], ["O", 0.5713, 0.291, 0.8154], ["O", 0.8517, 0.1898, 0.7955], ["O", 0.9392, 0.8056, 0.724], ["O", 0.3556, 0.7236, 0.6003], ["O", 0.2764, 0.5, 0.7125], ["O", 0.023, 0.3894, 0.7487], ["Pr", 0.6416, 0.6775, 0.6287], ["O", 0.2271, 0.7884, 0.6498], ["O", 0.2007, 0.7051, 0.9092], ["O", 0.9872, 0.5722, 0.965], ["Pr", 0.3722, 0.8409, 0.8778], ["O", 0.1568, 0.9975, 0.8007], ["Pr", 0.1938, 0.7985, 0.8082], ["Pr", 0.9889, 0.584, 0.7545], ["Pr", 0.8372, 0.1475, 0.7492], ["O", 0.8994, 0.1569, 0.7002], ["O", 0.6995, 0.8637, 0.9613], ["Pr", 0.0313, 0.404, 0.8129], ["O", 0.0218, 0.9462, 0.9638], ["O", 0.8079, 0.6631, 0.6589], ["O", 0.6203, 0.6108, 0.7135], ["O", 0.4948, 0.1764, 0.5899], ["O", 0.3509, 0.2829, 0.8597], ["O", 0.6088, 0.1187, 0.759], ["O", 0.6237, 0.0917, 0.645], ["Pr", 0.1004, 0.4889, 0.9328], ["Pr", 0.8274, 0.0593, 0.6262], ["O", 0.5404, 0.9017, 0.9088], ["Pr", 0.4823, 0.6988, 0.8107], ["Pr", 0.4837, 0.732, 0.9388], ["O", 0.4635, 0.4866, 0.7993], ["O", 0.7671, 0.5442, 0.8532]]}, "definitions": "The barrier for holes is the channel's valence edge less the insulator's, and that for electrons is the insulator's conduction edge less the channel's. By our own rule, the glass's valence edge passes over one filled level for every 20 anions, which in oxides usually puts it 0.2 to 0.7 eV under the highest, and with nitrogen can put it further. Its conduction edge passes over up to as many empty levels that are spread over fewer than ten atoms.", "notes_on_the_results": {"caveats": ["Half or more of this design's stacks partly crystallised, so its mean barriers aren't those of a wholly amorphous insulator."]}, "run_times": ["r²SCAN and HSE06 on the channel's crystal in our DFT code (4 atoms): 11 s on 16 vCPUs (Intel Xeon).", "melt, quench and vibrations of the glass with PET-MAD, 6 runs (93 atoms): 1,177 to 1,280 s each on 4 vCPUs (Intel Xeon).", "r²SCAN relaxation of the glass in our DFT code, 6 runs (93 atoms): 318 to 1,012 s each on 16 vCPUs (AMD EPYC, Intel Xeon).", "levels of the glass in our DFT code, once with HSE06 and twice with dielectric-dependent PBE0, 6 runs (93 atoms): 207 to 689 s each on 16 vCPUs (AMD EPYC, Intel Xeon).", "melt and quench of the insulator on the channel with PET-MAD, 10 runs (275 atoms): 645 to 2,006 s each on 16 vCPUs (AMD EPYC, Intel Xeon).", "r²SCAN relaxation of the stack in our DFT code, 10 runs (365 atoms): 609 to 1,443 s each on 16 vCPUs (AMD EPYC, Intel Xeon)."]}